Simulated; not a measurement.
{"step": "Ir(C2H4)2* → Ir(C2H4)* + C2H4*", "face": "IrAl(110)", "about": "Part of a network of reactions for the thermal atomic layer deposition of IrAl on itself. The slab was cut from the crystal at rev-vdW-DF2's lattice (a = 3.006 Å), and is 6.5 Å thick, with its lowest 50% of atoms held and Al and Ir outermost. In rev-vdW-DF2 it had the lowest surface energy, by only 1 to 3%, of 8 endings of 5 low-index faces that aren't polar, each in its smallest cell, at chemical potentials midway between those of the film's equilibria with its two neighbouring solids. In rev-vdW-DF2's tests of this slab with Cl, CO and an adatom, a finer k-mesh than the energies' moved an energy of adsorption by up to 0.04 eV (2.2%), a wider cell (where the site was the same) by 0.02 eV (1.0%), and more held layers by 0.08 eV (4.1%), where the percentages are of those energies' mean size.", "method": "Plane-wave PAW DFT in our DFT code. rev-vdW-DF2 made the structures and vibrations, from starts that learned potentials proposed, and r²SCAN+rVV10, optB88-vdW and RPBE are single points on those structures. optB88-vdW is close kin to rev-vdW-DF2, so their agreement shows little, and RPBE has no dispersion, so it binds large fragments too weakly. A star marks what is adsorbed. Each fragment is alone in its cell on a clean face, where a film that grows is crowded and rough. Energies are electronic, with no zero-point energy unless they say so. The slab is Al32Ir32, with its lowest 32 atoms held, in a cell of 1.02 nm² by 25 Å, with a dipole correction. Its k-mesh is 2×2 shifted for structures and 3×3 for energies, which are extrapolated from a Gaussian smearing of 0.2 eV. Each energy had a search for lower electronic states. rev-vdW-DF2's also tested for a magnet, and the other methods have spin only where it found one. Wavenumbers are with the slab held still, so by the reduced mass the stretch of a bond to one of its atoms is too low, by up to about half where that atom is much the lighter. Reactants and products are each at their lowest found, and apart, from runs that aren't among those timed here. Atoms count as bonded within 1.22 times the sum of their covalent radii plus 0.1 Å, and hollows of different stacking aren't told apart.", "search": "The learned potential PET-MAD began 32 scans, and refined the lowest, which it also tried at 24 other places. Another learned potential climbed from 32 copies of the lowest tops. DFT tried 4 of the lowest paths, and a lower one may exist. Moves between sites and conformers are taken to be faster than the step. One calculator jumped between all these structures, which is the likely cause of any warning on its trajectory's energy.", "known_errors": ["Against 15 barriers of small molecules on Ru, Rh, Ir and NiAl, derived from measurements (three are those of functionals that match molecular beams, one of them RPBE), the mean absolute error was 0.41 eV (46% of the mean size) in rev-vdW-DF2, 0.50 (55%) in r²SCAN+rVV10, 0.35 (39%) in optB88-vdW and 0.16 (18%) in RPBE. On average rev-vdW-DF2 put the 7 from the gas 0.56 eV (77%) too low, the 5 splittings on the surface 0.29 eV (31%) too low and the 3 recombinations 0.28 eV (22%) too high. In rev-vdW-DF2, 29 differences between them of over 0.2 eV (0.87 on average) were 58% off, and 86% had the right sign. So rev-vdW-DF2 missed our pass mark (0.2 eV and 25%, with differences under 50% off and 85% right in sign). RPBE met it. Trends between faces are barely tested. No measured case had a halogen, a precursor or a large ligand, or was on Mo or a silicide.", "In all 26 whole reactions that were checked against tabulated enthalpies (of metal halides, carbonyls and RuO₄), all four methods put the way from the gaseous precursor to the film too far uphill, by a mean 1.6 to 1.9 eV a molecule (47% to 57% of the mean size). Their spread doesn't show this error, and how it's shared among the steps is unknown.", "A random 162 steps were searched again on PET-MAD alone, about three times as hard and from another seed. In rev-vdW-DF2 its top was over 0.1 eV lower (about 14% of a typical barrier) in 24, and that much higher in 11. Only 10 of the lower ones were converged saddles that lead to the products, and those were at most 0.5 eV lower.", "As a test of the program alone, VASP made r²SCAN+rVV10 single points on the same structures for 1099 steps of smaller fragments without spin. Its barriers differed from our DFT code's by a mean 0.004 eV (0.6% of their mean size), and by at most 0.03."], "outcome": "The top is a saddle that was converged on DFT's forces, with a negative curvature along its mode. DFT relaxations from its two sides gave the structures before and after it. Those could stop at 0.05 eV/Å, so either may be a shelf and no true minimum.", "top_above_the_reactants_eV": {"rev-vdW-DF2": 0.72, "r²SCAN+rVV10": 0.76, "optB88-vdW": 0.75, "RPBE": 0.85, "range": "0.13 eV, 17% of their mean size (0.04 eV without RPBE)"}, "reaction_energy_eV": {"rev-vdW-DF2": -0.13, "r²SCAN+rVV10": -0.16, "optB88-vdW": -0.05, "RPBE": -0.27, "range": "0.22 eV, 144% of their mean size (0.11 eV without RPBE)", "signs": "agree"}, "rates": {"about": "By transition-state theory, at kT/h over the highest in free energy of the top and the two sides, with no tunnelling, diffusion or count of equivalent paths. Where two fragments meet, a constant is per site, and is to be multiplied by both coverages. The adsorbate's atoms vibrate harmonically on a rigid slab, with imaginary modes and those under 50 cm⁻¹ raised to that, which understates the entropy of what is loosely bound.", "°C": [200, 300, 400], "forward": {"rev-vdW-DF2_zero_point_change_to_the_top_eV": -0.07, "rev-vdW-DF2_prefactor_over_the_top_at_300_°C_per_s": "8.1e+12", "log10_rate_constant_per_s": {"rev-vdW-DF2": [5.9, 7.2, 8.1], "r²SCAN+rVV10": [5.6, 6.9, 7.8], "optB88-vdW": [5.6, 7.0, 7.9], "RPBE": [4.6, 6.1, 7.1], "range": [1.3, 1.1, 1.0], "range_without_RPBE": [0.3, 0.3, 0.3]}}, "backward": {"rev-vdW-DF2_zero_point_change_to_the_top_eV": -0.06, "rev-vdW-DF2_prefactor_over_the_top_at_300_°C_per_s": "3.2e+12", "log10_rate_constant_per_s": {"rev-vdW-DF2": [3.9, 5.5, 6.6], "r²SCAN+rVV10": [3.3, 4.9, 6.1], "optB88-vdW": [4.6, 6.0, 7.0], "RPBE": [1.2, 3.2, 4.6], "range": [3.4, 2.8, 2.4], "range_without_RPBE": [1.3, 1.1, 0.9]}}}, "in_rev-vdW-DF2": {"apart": {"Ir(C2H4)2*": "Ir to 2 Al and 2 Ir", "Ir(C2H4)*": "Ir to 1 Al and 2 Ir", "C2H4*": "C to 1 Ir (×2)"}, "along_the_path": {"before": {"eV_against_the_top_on_the_structures_mesh": -0.29, "parting_Ir1–C8_Å": 2.18, "bonded": "Ir to 2 Al and 2 Ir; C to 1 Ir"}, "top": {"eV_against_the_top_on_the_structures_mesh": 0.0, "parting_Ir1–C8_Å": 2.38, "bonded": "Ir to 2 Al and 2 Ir; C to 1 Ir"}, "after": {"eV_against_the_top_on_the_structures_mesh": -0.78, "parting_Ir1–C8_Å": 3.65, "bonded": "Ir to 2 Al and 2 Ir; C to 1 Ir (×2)"}}, "at_the_top": {"bonds_to_the_slab_Å": {"Ir1–Al(s)": [2.35, 2.48], "Ir1–Ir(s)": [2.7, 2.86], "C11–Ir(s)": [2.2]}, "own_bonds_Å": {"Ir1–C2": 2.17, "Ir1–C5": 2.17, "C2–C5": 1.41, "Ir1–C8": 2.38, "C8–C11": 1.45}, "bader_charge_e": -0.96, "bader_charges_e": {"Ir1": -0.73, "C2": -0.1, "C5": -0.12, "C8": -0.14, "C11": -0.11}, "work_function_eV": {"clean": 5.22, "with_it": 4.41}, "d_band_centre_of_the_bonded_atoms_when_clean_eV": -1.69, "largest_move_of_a_slab_atom_Å": 0.29, "wavenumbers_cm-1": "211i 49 69 82 104 126 142 153 178 245 361 381 452 508 665 741 789 838 875 927 942 950 1006 1115 1181 1196 1208 1342 1404 1430 1471 2826 2953 3006 3011 3029 3072 3079 3100", "structure_Å": "Ir1 0.00 0.00 1.61; C2 -1.71 0.05 2.94; H3 -1.94 -0.98 3.23; H4 -2.56 0.60 2.53; C5 -0.63 0.73 3.55; H6 -0.06 0.26 4.35; H7 -0.62 1.83 3.56; C8 2.13 0.69 2.42; H9 1.72 1.62 2.84; H10 1.83 -0.25 2.92; C11 3.53 0.75 2.05; H12 4.05 1.64 2.43; H13 4.10 -0.17 2.28; Al(s) 0.70 1.33 -0.20; Al(s) -1.18 -1.50 0.02; Ir(s) -1.93 1.11 -0.19; Ir(s) 1.50 -1.35 -0.19; Ir(s) 3.27 1.11 -0.10"}}, "run_times": ["a search for a fragment's poses with the learned potential PET-MAD (77 atoms): 373 s on 16 vCPUs (AMD EPYC).", "a search for a step's saddles with the learned potential PET-MAD (77 atoms): 1,702 s on 16 vCPUs (Intel Xeon).", "rev-vdW-DF2 search for a saddle and its ends in our DFT code, with the learned potential PET-MAD choosing the steps, 2 runs (77 atoms): 629 to 715 s each on 16 vCPUs (AMD EPYC, Intel Xeon).", "rev-vdW-DF2 relaxation of a slab in our DFT code (64 atoms): 18 s on 16 vCPUs (AMD EPYC).", "rev-vdW-DF2 single point on a slab in our DFT code, with a search for lower electronic states, 3 runs (64 to 77 atoms): 13 to 203 s each on 16 vCPUs (AMD EPYC).", "r²SCAN+rVV10 single point on a slab in our DFT code, with a search for lower electronic states, 2 runs (64 to 77 atoms): 79 to 92 s each on 16 vCPUs (AMD EPYC).", "optB88-vdW single point on a slab in our DFT code, with a search for lower electronic states, 2 runs (64 to 77 atoms): 30 to 40 s each on 16 vCPUs (AMD EPYC).", "RPBE single point on a slab in our DFT code, with a search for lower electronic states, 2 runs (64 to 77 atoms): 19 to 72 s each on 16 vCPUs (AMD EPYC, Intel Xeon).", "searches for saddles and their ends with a learned potential, and not DFT (77 atoms): 7 s on one shared H100.", "rev-vdW-DF2 force constants of an adsorbate by finite differences in our DFT code, 3 runs (77 atoms): 245 to 1,108 s each on 16 vCPUs (AMD EPYC, Intel Xeon)."]}